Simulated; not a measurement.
{"formula": "RbLiYCl5", "space_group": "C2/c", "property": "electric field gradients and quadrupole couplings", "method": {"name": "r²SCAN+rVV10", "program": "dft", "known_error": "In our tests on 74 crystals, 83 quadrupole couplings of various elements lay typically 10% from the measured ones, and within 25% four times in five, though small ones can be far off."}, "notes": ["The gradients are for atoms at rest. Vzz is the tensor's principal value of largest size. A coupling is the size of eQVzz/h, for the isotope's tabulated quadrupole moment Q (Stone, IAEA, INDC(NDS)-0833, 2021). A site's number counts its element's sites in the structure's order.", "The remaining notes are on the crystal's structure and ground state.", "The gap of a halide in r²SCAN+rVV10 is typically 25 to 35% too narrow, by our tests."], "caution": "Some of these results are doubtful; see the notes after them.", "values": {"sites": {"Rb": {"Vzz_1e21_V_per_m2": 4.74, "asymmetry": 0.36, "isotope": "87Rb", "quadrupole_coupling_size_MHz": 15.3, "highest_NQR_line_MHz": 7.82}, "Li": {"Vzz_1e21_V_per_m2": 0.034, "asymmetry": 0.91, "isotope": "7Li", "quadrupole_coupling_size_MHz": 0.033, "highest_NQR_line_MHz": 0.019}, "Y": {"Vzz_1e21_V_per_m2": 2.82, "asymmetry": 0.37}, "Cl1": {"Vzz_1e21_V_per_m2": 5.33, "asymmetry": 0.54, "Vzz_axis": "along c", "isotope": "35Cl", "quadrupole_coupling_size_MHz": 10.5, "highest_NQR_line_MHz": 5.51}, "Cl2": {"Vzz_1e21_V_per_m2": 4.11, "asymmetry": 0.22, "Vzz_axis": "at 40° to its shortest bond (to Li)", "isotope": "35Cl", "quadrupole_coupling_size_MHz": 8.13, "highest_NQR_line_MHz": 4.1}, "Cl3": {"Vzz_1e21_V_per_m2": 4.38, "asymmetry": 0.35, "Vzz_axis": "at 30° to its shortest bond (to Li)", "isotope": "35Cl", "quadrupole_coupling_size_MHz": 8.66, "highest_NQR_line_MHz": 4.42}}}, "structure": {"cell": {"a": 8.616, "b": 11.894, "c": 9.748, "beta": 111.02}, "sites": [["Rb", "4e", 0, 0.3522, 0.25], ["Li", "4e", 0, 0.6877, 0.25], ["Y", "4a", 0, 0, 0], ["Cl", "4e", 0, 0.0826, 0.25], ["Cl", "8f", 0.1088, 0.1997, 0.6079], ["Cl", "8f", 0.1918, 0.4295, 0.9369]], "relaxed_in": "r²SCAN+rVV10", "starting_structure": "a calculated one from the Alexandria database"}, "ground_state": {"method": "r²SCAN+rVV10", "program": "dft", "energy_above_hull_meV_per_atom": 40, "magnetic_order": "none"}, "notes_on_the_results": {"notes": ["By Löwdin's projections, Cl1's p orbital along the axis of Vzz holds 1.76 electrons, and the two across it 1.87 each on average; Cl2's p orbital along the axis of Vzz holds 1.82 electrons, and the two across it 1.90 each on average; Cl3's p orbital along the axis of Vzz holds 1.82 electrons, and the two across it 1.90 each on average. These counts move charge from anions to cations, so they compare only between sites with like neighbours, and to about 0.03 electron. In our tests an imbalance of under 0.2 electron followed the gradient poorly.", "Where the asymmetry is near 1, Vzz's sign and axis say little."]}, "run_times": {"this_property": ["r²SCAN+rVV10 single point with electric field gradients (16 atoms, 100 k-points): 12 s on 16 vCPUs (Intel Xeon).", "r²SCAN+rVV10 single point (16 atoms, 100 k-points): 18 s on 16 vCPUs (Intel Xeon).", "Together these used 8.0 vCPU-minutes."]}}